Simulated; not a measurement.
{"series": "Cl–S pairs in conductors", "what_changes": "the host", "about": "These values are gathered from the members' own records, and the series may have further members that aren't given here. A pair of members is compared in the methods that have both. The methods disagree on it if two put it in opposite orders, each by more than any stated margin, and it's otherwise too close to tell if one is within that margin. Signs are counted likewise. A percentage is null where the mean size is within the margin. Agreement between methods doesn't show that they're right.", "quantities": [{"quantity": "the greatest binding energy among the forms calculated, positive where the two attract, in eV", "methods_and_checks": ["Plane-wave PAW DFT in VASP 6.6.1, at 0 K and with no zero-point energy, in one periodic supercell of the ideal crystal. The learned potential PET-MAD proposed starts, and r²SCAN relaxed them. PBEsol and RPBE are single points on those structures, scaled to each one's own volume, and might themselves prefer others. All three share r²SCAN's corrections for a denser k-mesh and for elastic images. Against five measured pairs of substitutional metals in Cu and Ag, r²SCAN's mean error is 0.03 eV (29%), and it missed our mark on their differences, so close members may be out of order. It binds six measured pairs with interstitial guests in Nb and Ta 8 to 80% too weakly, which met our mark for two interstitials, and missed it for an interstitial with a substitutional guest. Compounds haven't been checked. In three tests in Al and Cu, a larger cell moved r²SCAN's values by 0.001 to 0.08 eV (2 to 60%)."], "members": [{"member": "Cu, with Cl (in place of Cu) and S (in place of Cu)", "note": "r²SCAN's are 3.03 Å apart. Its own record lists doubts.", "r²SCAN": 0.494, "PBEsol": 0.412, "RPBE": 0.418}, {"member": "Mo, with Cl (in place of Mo) and S (in place of Mo)", "note": "r²SCAN's are 2.84 Å apart. Its own record lists doubts.", "r²SCAN": 0.96, "PBEsol": 0.683, "RPBE": 0.782}], "agreement": {"margin": 0.02, "all methods": {"on_each_member's_sign": {"agree": 2, "disagree": 0}, "on_each_pair's_order": {"agree": 1, "disagree": 0}}, "PBEsol against r²SCAN": {"on_each_member's_sign": {"agree": 2, "disagree": 0}, "on_each_pair's_order": {"agree": 1, "disagree": 0}, "mean_difference": -0.179, "mean_absolute_difference_as_percent_of_the_mean_size": 24.7, "mean_absolute_difference_in_changes_between_members_as_percent_of_their_mean_size": 41.8}, "RPBE against r²SCAN": {"on_each_member's_sign": {"agree": 2, "disagree": 0}, "on_each_pair's_order": {"agree": 1, "disagree": 0}, "mean_difference": -0.127, "mean_absolute_difference_as_percent_of_the_mean_size": 17.5, "mean_absolute_difference_in_changes_between_members_as_percent_of_their_mean_size": 21.9}}}, {"quantity": "the binding energy of the closest form calculated (r²SCAN's lowest of any within 0.15 Å of the least distance), positive where the two attract, in eV", "methods_and_checks": ["Plane-wave PAW DFT in VASP 6.6.1, at 0 K and with no zero-point energy, in one periodic supercell of the ideal crystal. The learned potential PET-MAD proposed starts, and r²SCAN relaxed them. PBEsol and RPBE are single points on those structures, scaled to each one's own volume, and might themselves prefer others. All three share r²SCAN's corrections for a denser k-mesh and for elastic images. Against five measured pairs of substitutional metals in Cu and Ag, r²SCAN's mean error is 0.03 eV (29%), and it missed our mark on their differences, so close members may be out of order. It binds six measured pairs with interstitial guests in Nb and Ta 8 to 80% too weakly, which met our mark for two interstitials, and missed it for an interstitial with a substitutional guest. Compounds haven't been checked. In three tests in Al and Cu, a larger cell moved r²SCAN's values by 0.001 to 0.08 eV (2 to 60%)."], "members": [{"member": "Cu, with Cl (in place of Cu) and S (in place of Cu)", "note": "r²SCAN's are 3.03 Å apart. Its own record lists doubts.", "r²SCAN": 0.494, "PBEsol": 0.412, "RPBE": 0.418}, {"member": "Mo, with Cl (in place of Mo) and S (in place of Mo)", "note": "r²SCAN's are 2.84 Å apart. Its own record lists doubts.", "r²SCAN": 0.96, "PBEsol": 0.683, "RPBE": 0.782}], "agreement": {"margin": 0.02, "all methods": {"on_each_member's_sign": {"agree": 2, "disagree": 0}, "on_each_pair's_order": {"agree": 1, "disagree": 0}}, "PBEsol against r²SCAN": {"on_each_member's_sign": {"agree": 2, "disagree": 0}, "on_each_pair's_order": {"agree": 1, "disagree": 0}, "mean_difference": -0.179, "mean_absolute_difference_as_percent_of_the_mean_size": 24.7, "mean_absolute_difference_in_changes_between_members_as_percent_of_their_mean_size": 41.8}, "RPBE against r²SCAN": {"on_each_member's_sign": {"agree": 2, "disagree": 0}, "on_each_pair's_order": {"agree": 1, "disagree": 0}, "mean_difference": -0.127, "mean_absolute_difference_as_percent_of_the_mean_size": 17.5, "mean_absolute_difference_in_changes_between_members_as_percent_of_their_mean_size": 21.9}}}]}